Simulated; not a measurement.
{"material": "amorphous Ge₄₇Se₃₇S₁₆", "family": "selector and phase-change alloys", "design": {"base": "Ge", "second": "Se", "second_percent": 37, "third": "S", "third_percent": 16, "fourth": null, "fourth_percent": 0}, "nominal_atomic_percent": {"Ge": 47.0, "S": 16.0, "Se": 37.0}, "method": "A learned potential (a NEP) cooled 6 melts of about 100 atoms (starting temperature 1200 K) at 0.7 K/ps, under 0.3 GPa, and another, PET-MAD, annealed them. r²SCAN+rVV10 then relaxed each glass's atoms and volume at 0 K. The melts were cooled under a load, which was chosen to bring six trial glasses near their measured densities. So fast a quench leaves more disorder than a real glass has, and the composition may really crystallise or unmix. VASP then calculated the cells in r²SCAN+rVV10 at one k-point, without spin. A cell counts as relaxed if no force is over 0.15 eV/Å. A learned potential proposes how the ions follow a strain or a field, and directions in which it slides are pinned. That can leave one cell's modulus a fifth too high. The moduli are Voigt's averages, an upper bound. Neighbours are counted within 0.4 Å of the sum of their covalent radii but not across four-membered rings, and their means are over the atoms. The mean bond length averages each kind of bond's median. The formation energy is from the elements' crystals and molecules, whose runs had their own cutoff and k-meshes, with no correction. The electrons' responses are plain r²SCAN's. The spectrum is of independent electrons on a finer mesh, with the empty bands raised by HSE06's shift. Tauc's line is fitted where α is 100,000 to 400,000 per cm. The index is at 1550 nm, from that spectrum alone. The index leaves out the defects' absorption, below the Tauc gap or under 0.25 eV in r²SCAN. A nearly gapless cell's index can be a fifth from the others'.", "check_against_measurements": {"summary": "Against measurements on chalcogenide films and glasses, this method's mean error, and its root-mean-square error in a change, were: density 3% low and 4% (32 cases, and 1 with no value); Young's modulus 14% low and 20% (32 cases); index 7% high and 11% (18 cases); dielectric constant κ 4% high and 24% (8 cases, and 2 with no value); Tauc gap 22% low and 29% (27 cases). Over amorphous materials of all sorts, they were 1% high and 2% for 50 bond lengths, and 1% high and 13% for 53 coordination numbers. Between like materials the Tauc gap did no better than predicting no change. There were too few cases to judge dielectric constant κ. No formation energy or thermal conductivity was compared.", "properties": {"density": {"bar": "met", "least_change_taken_as_resolved": "10%"}, "Young's modulus": {"bar": "missed, with an error in a change of 20%, against a bar of 13% and 44% for predicting no change", "least_change_taken_as_resolved": "22%"}, "refractive index": {"bar": "missed, with an error in a change of 11%, against a bar of 3.5% and 22% for predicting no change", "least_change_taken_as_resolved": "13%"}, "mean bond length": {"bar": "missed, with an error in a change of 2.7% among films, against a bar of 2% and 22% for predicting no change", "least_change_taken_as_resolved": "4%"}, "mean coordination number": {"bar": "missed, with an error in a change of 13% (15% among films), against a bar of 10% and 69% for predicting no change", "least_change_taken_as_resolved": "17%"}}, "failed": {"Tauc gap, between like materials": "an error in a change of 29%, against a bar of 9% and 24% for predicting no change"}}, "remarks": ["Tauc's line is fitted to the cells' mean r²SCAN spectrum of independent electrons, raised by that much, where α is 100,000 to 400,000 cm⁻¹."], "density_g_per_cm3": {"mean": 4.378, "standard_error": 0.035, "cells": 6}, "youngs_modulus_gpa": {"mean": 29.431, "standard_error": 1.256, "cells": 6}, "refractive_index": {"mean": 3.193, "standard_error": 0.029, "cells": 4}, "static_dielectric_constant": {"mean": 17.46, "standard_error": 0.618, "cells": 4}, "tauc_gap_ev": {"mean": 1.022, "standard_error": 0.088, "cells": 4}, "mean_coordination": {"mean": 2.917, "standard_error": 0.01, "cells": 6}, "mean_bond_length_angstrom": {"mean": 2.429, "standard_error": 0.005, "cells": 6}, "formation_energy_ev_per_atom": {"mean": -0.153, "standard_error": 0.005, "cells": 6}, "reuss_lower_bound_on_youngs_modulus_gpa": 27.285, "neighbours": {"Ge": {"Ge": {"number": 0.879, "median_distance_angstrom": 2.536}, "S": {"number": 0.805, "median_distance_angstrom": 2.314}, "Se": {"number": 1.858, "median_distance_angstrom": 2.454}}, "S": {"Ge": {"number": 2.365, "median_distance_angstrom": 2.314}}, "Se": {"Ge": {"number": 2.36, "median_distance_angstrom": 2.454}}}, "spectrum": {"note": "Near and below the gap it includes the defect states that so fast a quench leaves.", "photon_energy_ev": [0.5, 1.0, 1.5, 2.0, 2.5, 3.0, 3.5, 4.0], "epsilon_2": [0.0, 0.415, 2.717, 4.205, 5.887, 7.439, 8.938, 10.456]}, "notes_on_the_results": {"remarks": ["HSE06's highest filled and lowest empty levels at Γ, which may be a defect's, lie 1.32, 1.08, 0.96, 1.18 eV apart in the cells. It puts the six levels on each side of the gap 0.42 eV further apart, on average, than r²SCAN does.", "The cells' own indices are 3.126, 3.232, 3.251, 3.163, and those cells' mean density is 4.406 g/cm³."]}, "run_times": ["melt and quench on a learned NEP in LAMMPS, and an anneal on PET-MAD-S 1.6, 6 runs (100 atoms): 873 to 1,167 s each on 4 vCPUs (AMD EPYC, Intel Xeon).", "r²SCAN+rVV10 relaxation in VASP, 6 runs (100 atoms): 553 to 2,578 s each on 16 vCPUs (AMD EPYC, Intel Xeon).", "r²SCAN response to a field in VASP, 4 runs (100 atoms): 1,400 to 2,230 s each on 16 vCPUs (AMD EPYC, Intel Xeon).", "r²SCAN+rVV10 force constants in VASP, 4 runs (100 atoms): 468 to 639 s each on 16 vCPUs (AMD EPYC).", "r²SCAN+rVV10 elastic constants in VASP, 6 runs (100 atoms): 829 to 1,321 s each on 16 vCPUs (AMD EPYC).", "HSE06 levels in VASP, 4 runs (100 atoms): 133 to 215 s each on 16 vCPUs (AMD EPYC).", "r²SCAN optical spectrum in VASP, 4 runs (100 atoms): 407 to 613 s each on 16 vCPUs (AMD EPYC)."]}